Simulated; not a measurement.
{"formula": "Sc2IrSi", "space_group": "Amm2", "property": "optical response and colour of a metal", "method": {"name": "r²SCAN", "program": "dft", "known_error": "In our tests on 21 metals, its reflectance near 633 nm missed the measured one by 4 percentage points in the median, but by 19 to 28 in copper, TiN and AuAl₂, and in an earlier test by 38 in VN."}, "notes": ["The spectrum is that of independent particles, without local fields or spin–orbit coupling. The free electrons' damping isn't calculated, but taken as 0.1 eV. The transitions between bands are smeared by 0.1 eV, and their lifetimes, which would smooth peaks and dips, are left out.", "A reflectance is a flat surface's at normal incidence, and the colour is that of its mirror reflection in daylight. They and ε are means over polarisations. The film is free-standing and has that mean ε, and the sunlight is AM1.5G. The sphere is far smaller than the wavelength, and a value for a range is a mean over photon energy.", "The lowest plasmon is taken as the first energy at which ε₁ rises through zero with an ε₂ under 2, or under 5 if that zero is sharp. The strongest peak of energy loss can lie far higher. Over 8 eV ε₁ often grazes zero, so the plasmon can be many eV wide, and another zero could have counted. Its energy hasn't been tested against measurement."], "structure": {"cell": {"a": 3.755, "b": 3.92, "c": 10.072}, "sites": [["Sc", "2a", 0, 0, 0], ["Sc", "2b", 0.5, 0, 0.2857], ["Ir", "2a", 0, 0, 0.7242], ["Si", "2b", 0.5, 0, 0.5724]], "relaxed_in": "r²SCAN", "starting_structure": "a guess, made by putting other elements into a known structure and scaling its cell"}, "values": {"unscreened_plasma_energy_of_free_electrons_eV": 3.75, "least_unscreened_plasma_energy_over_polarisations_eV": 2.4, "polarisation_of_plasmon_and_onset": "along a", "lowest_plasmon_eV": 15.92, "interband_onset_eV": null, "reflectance_percent": {"450 nm": 48, "550 nm": 59, "633 nm": 65, "650 nm": 65}, "permittivity_at_633_nm": {"ε1": -10, "ε2": 21}, "interband_ε2": {"0.5 eV": 45, "0.75 eV": 39, "1 eV": 41, "1.25 eV": 43, "1.5 eV": 32, "2 eV": 19, "3 eV": 11, "5 eV": 6.5}, "plasmonic_quality_−ε1/ε2_at_633_nm": 0.49, "colour_CIELAB": {"L*": 81, "a*": -1, "b*": 11, "C*": 11}, "sunlight_absorbed_by_an_opaque_piece_percent": 40, "daylight_through_a_10_nm_film_percent": 26, "width_of_hyperbolic_range_eV": 0.0, "absorption_of_a_small_sphere_in_water_um2_per_um3": {"400 to 700 nm": 18, "700 to 1350 nm": 4.1}, "mean_interband_ε2_from_800_to_2500_nm": 40}, "ground_state": {"method": "r²SCAN", "program": "dft", "energy_above_hull_meV_per_atom": 109, "magnetic_order": "none"}, "notes_on_the_results": {"notes": ["The free electrons' plasma energy is 3.75 eV (4.4 along a, 4.1 along b and 2.4 along c). The plasmon is given for light polarised along a, where the crystal conducts best. That polarisation's ε₁ first rises through zero at 0.75 eV, but with an ε₂ of 47 that is too damped to count as a plasmon. The lowest zero that is sharp, or has little loss, is the plasmon at 15.92 eV.", "For light polarised along a, the ε₂ of the transitions between bands is already over 1 at 0.3 eV, the lowest energy that is looked at, so no onset is given. A clear window, in which it stays under 1 just above the plasmon, is looked for only where the plasmon lies under 5 eV.", "At 633 nm, depending on the polarisation, it reflects 70% along a, 60% along b and 64% along c, a contrast of 10 points.", "The absorption of a small sphere of it in water has no strong, clear peak between 0.5 and 5 eV, but rises to 75 μm² per μm³ by 5 eV. The sphere's plasmon needs ε₁ near −3.5 and a small ε₂.", "From 3.07 eV to 4.37 eV, ε₁ is negative for one polarisation and positive for another, and that is the widest of several such stretches. But to count as hyperbolic it has to be larger in size than ε₂ in both, and no such range is 0.05 eV wide. Within that stretch it comes nearest at 3.40 eV, where ε is −3.0 + 9.0i along a, 0.26 + 11i along b and 2.9 + 8.7i along c."]}, "run_times": {"this_property": ["r²SCAN single point with independent-particle optics (4 atoms, 864 k-points, 432-point k-mesh for the optics, 61 bands, k·p interpolation between the k-points): 45 s on 4 vCPUs (AMD EPYC)."]}}